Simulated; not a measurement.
{"formula": "ScOBr", "space_group": "Pmmn", "property": "vacancy", "of": {"defect": "Br vacancy", "charge": 0}, "method": {"name": "r²SCAN+rVV10 supercell, relaxed in a fixed cell", "program": "dft", "known_error": "In 25 pure metals the vacancy's energy was 0.3 eV from the measured one on average and up to 1.1 eV off, and five vacancies other than O's in compounds with a gap were 0.2 to 1.1 eV too low; no alloy or metallic compound was checked, and of magnetic compounds only two oxides, whose O vacancies were 0.3 and 0.9 eV too high."}, "notes": ["It is in a supercell of 72 atoms that repeats every 11.7 Å.", "In the compound the chemical potential of Br is at most its element's, and wherever it is lower, the vacancy costs less by as much.", "Only the neutral defect was calculated, though in a crystal with a gap a charged one may cost less.", "The remaining notes are on the crystal's structure and ground state.", "The gap in r²SCAN+rVV10 is typically 20 to 30% too narrow, by our tests."], "caution": "The crystal's structure or ground state is in some doubt; see the notes after the results.", "values": {"formation_energy_with_its_atom_put_in_its_element_eV": 3.87, "the_same_with_no_atom_moved_eV": 3.94, "element_as": "solid Br₂ (space group Cmce)", "change_of_net_moment_muB": 1.0}, "structure": {"origin_choice": 2, "cell": {"a": 3.547, "b": 3.936, "c": 8.656}, "sites": [["Sc", "2a", 0.25, 0.25, 0.1066], ["O", "2b", 0.25, 0.75, 0.0319], ["Br", "2b", 0.25, 0.75, 0.6654]], "relaxed_in": "r²SCAN+rVV10", "starting_structure": "a measured one from the Crystallography Open Database"}, "ground_state": {"method": "r²SCAN+rVV10", "program": "dft", "energy_above_hull_meV_per_atom": 0, "magnetic_order": "none"}, "notes_on_the_results": {"notes": ["Relaxing moves the nearest atoms: 2 Sc by 0.01 Å outwards; 1 O by 0.06 Å outwards.", "The crystal's gap in r²SCAN+rVV10 is 3.76 eV, and the vacancy leaves 1.0 electrons in it, about 2.9 eV above the valence band.", "A learned potential (PET-OMat) gave DFT its first guess, and found no other low minimum by pushing the atoms around this vacancy.", "The remaining notes are on the crystal's structure and ground state.", "Learned potentials relaxed some other structures of this formula and put them higher, and DFT didn't calculate them, so one may still be lower."]}, "run_times": {"this_property": ["The learned potential PET-OMat, relaxations of a supercell with a vacancy (71 atoms, 1 defect position): 49 s on 16 vCPUs (AMD EPYC).", "r²SCAN+rVV10 relaxation in a fixed cell, 3 runs (9 k-points): from 40 s (72 atoms, 5 steps) to 88 s (71 atoms, spin-polarised, 5 steps) on 16 vCPUs (Intel Xeon), summing to 3.0 min.", "r²SCAN+rVV10 single point, 4 runs (71 atoms, spin-polarised): from 35 s to 65 s (both of those: 9 k-points) on 16 vCPUs (Intel Xeon), summing to 3.4 min.", "r²SCAN+rVV10 single point, 2 runs (6 atoms): 5 s (108 k-points) and 7 s (192 k-points) on 4 vCPUs (Intel Xeon).", "Together these used 2.0 vCPU-hours.", "Its runs, timed or not, include those on the perfect crystal, but not any shared ones behind its element's energy."]}}